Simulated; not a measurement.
{"formula": "Ti8FeAu3", "space_group": "P4/mmm", "property": "electric field gradients and quadrupole couplings", "method": {"name": "r²SCAN", "program": "dft", "known_error": "These runs use's own PAW data, which differ from the ground state's."}, "notes": ["The gradients are for atoms at rest. Vzz is the tensor's principal value of largest size. A coupling is the size of eQVzz/h, for the isotope's tabulated quadrupole moment Q (Stone, IAEA, INDC(NDS)-0833, 2021). A site's number counts its element's sites in the structure's order.", "Spin–orbit coupling is left out, which can move the gradients at and beside Au. In our tests it moved some heavy elements' by next to nothing, and Bi's in Bi₂Se₃ by over half.", "The remaining notes are on the crystal's structure and ground state.", "r²SCAN puts the magnetic metals Cr, Fe and Co too low in energy beside many of their compounds, so one that has been made can seem unstable, most of all where that element is among its competing phases."], "caution": "Some of these results are doubtful; see the notes after them.", "values": {"sites": {"Ti1": {"Vzz_1e21_V_per_m2": 1.09, "asymmetry": 0.0, "isotope": "49Ti", "quadrupole_coupling_size_MHz": 6.52, "highest_NQR_line_MHz": 1.4}, "Ti2": {"Vzz_1e21_V_per_m2": 0.51, "asymmetry": 0.0, "isotope": "49Ti", "quadrupole_coupling_size_MHz": 3.03, "highest_NQR_line_MHz": 0.648}, "Ti3": {"Vzz_1e21_V_per_m2": 0.52, "asymmetry": 0.0, "isotope": "49Ti", "quadrupole_coupling_size_MHz": 3.12, "highest_NQR_line_MHz": 0.669}, "Ti4": {"Vzz_1e21_V_per_m2": 0.61, "asymmetry": 0.0, "isotope": "49Ti", "quadrupole_coupling_size_MHz": 3.64, "highest_NQR_line_MHz": 0.779}, "Fe": {"Vzz_1e21_V_per_m2": 0.03}, "Au1": {"Vzz_1e21_V_per_m2": -17.3, "asymmetry": 0.0, "Vzz_axis": "along c", "isotope": "197Au", "quadrupole_coupling_size_MHz": 229, "highest_NQR_line_MHz": 115}, "Au2": {"Vzz_1e21_V_per_m2": -16.9, "asymmetry": 0.0, "Vzz_axis": "along c", "isotope": "197Au", "quadrupole_coupling_size_MHz": 224, "highest_NQR_line_MHz": 112}}}, "structure": {"cell": {"a": 2.983, "c": 21.893}, "sites": [["Ti", "2g", 0, 0, 0.1521], ["Ti", "2g", 0, 0, 0.3273], ["Ti", "2h", 0.5, 0.5, 0.0667], ["Ti", "2h", 0.5, 0.5, 0.4124], ["Fe", "1a", 0, 0, 0], ["Au", "1b", 0, 0, 0.5], ["Au", "2h", 0.5, 0.5, 0.2402]], "relaxed_in": "r²SCAN", "starting_structure": "a guess, made by putting other elements into a structure that a learned potential had relaxed, and scaling its cell"}, "ground_state": {"method": "r²SCAN", "program": "dft", "energy_above_hull_meV_per_atom": 75, "magnetic_order": "none"}, "notes_on_the_results": {"notes": ["By Löwdin's projections in the DFT code, Au1's d orbitals hold 9.60 electrons, and dxy + dx²−y² − (dxz + dyz)/2 − dz² is 0.00, with z along the axis of Vzz; Au2's d orbitals hold 9.60 electrons, and dxy + dx²−y² − (dxz + dyz)/2 − dz² is 0.00, with z along the axis of Vzz. These counts move charge from anions to cations, so they compare only between sites with like neighbours, and to about 0.03 electron. A positive imbalance makes Vzz more positive, but uneven p orbitals, which aren't counted, often outweigh it.", "The gradient at Au1 and Au2 is less sure than the known error says. Those of linear gold(I) were 11 to 38% too small, and those of square-planar gold(III) up to 1.9 mm/s off, most of all where the measured one is near zero.", "At Ti1, Ti2, Ti3, Ti4 and Fe, a coarser mesh of k-points may change the gradient by up to a quarter, or by 0.04 × 10²¹ V/m² where it is small.", "At Fe the asymmetry comes out as 0.00. Only Vzz is given as a value, and it shows only that the gradient is near zero, since in a metal so small a one may be mostly the k-mesh's noise."]}, "run_times": {"this_property": ["r²SCAN single point with electric field gradients (12 atoms, 900 k-points): 65 s on 4 vCPUs (Intel Xeon).", "r²SCAN single point with electric field gradients on a coarser k-mesh as a check (12 atoms, 576 k-points): 36 s on 4 vCPUs (Intel Xeon).", "r²SCAN single point (12 atoms, 576 k-points): 48 s on 4 vCPUs (AMD EPYC).", "Together these used 9.9 vCPU-minutes."]}}